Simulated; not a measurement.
{"formula": "Rh3Zn2In2", "space_group": "C2/m", "property": "Bader charges", "method": {"name": "r²SCAN, with Bader's analysis of the density", "program": "our DFT code", "known_error": "In our tests on over 100 crystals, our DFT code's and VASP's mean charges of an element differed by 0.01 e in the median, and by about 0.3 e at most, in perchlorates, where our DFT code's match a calculation with all the electrons."}, "notes": ["Sites are numbered by element in the order of the structure's list, and are given only where an element's atoms differ by 0.05 e or more.", "A Bader charge is not an oxidation state: in a salt it's usually smaller, and in an alloy it also counts how the atoms share the space.", "Our own script averages the atoms' charges, and gives any maximum of the density on a bond between two like atoms of a non-metal or metalloid to those atoms.", "Electrons between the atoms, as in an electride, count as an atom's unless the density has a maximum there."], "structure": {"cell": {"a": 7.714, "b": 4.449, "c": 7.537, "beta": 120.19}, "sites": [["Rh", "2a", 0, 0, 0], ["Rh", "4i", 0.4713, 0, 0.2732], ["Zn", "4i", 0.1962, 0, 0.3932], ["In", "4i", 0.2533, 0, 0.8421]], "relaxed_in": "r²SCAN", "starting_structure": "a calculated one from the Alexandria database"}, "values": {"mean_charges_e": {"Rh": -0.66, "Zn": 0.32, "In": 0.67}, "charges_of_unlike_sites_e": {"Rh1": -0.6, "Rh2": -0.69}, "mean_basin_volumes_Å3": {"Rh": 18.2, "Zn": 13.0, "In": 15.6}}, "ground_state": {"method": "r²SCAN", "program": "our DFT code", "energy_above_hull_meV_per_atom": 102, "magnetic_order": "none"}, "run_times": {"this_property": ["Our DFT code, r²SCAN single point with Bader charges (7 atoms, 768 k-points): 46 s on 4 vCPUs (Intel Xeon)."]}}